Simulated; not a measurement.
{"material": "amorphous SiO₂/largely crystalline HfO₂ with an oxide layer of Tm, at 10.9×10¹⁴ cations/cm²", "family": "thinner and thicker dipole layers between amorphous silica and largely crystalline hafnia", "design": {"dopant": "Tm", "codopant": null, "share": 50, "cations": 12}, "added_cations_1e14_per_cm2": {"Tm": 10.88}, "method": "Learned potentials made this structure. NEP89 quenched the two films, and PET-MAD relaxed them, and then, with every mass set to 25 u, melted the middle of the stack at 5000 K, held it at 3200 K for 4.5 ps, cooled it to 1400 K in 9 ps and then to 100 K, and relaxed it. r²SCAN in our DFT code at 500 eV (PAW, Γ point, dipole correction) then relaxed it for up to 12 steps, towards 0.12 eV/Å. Atoms tagged 0 stayed where the potentials put them, and those tagged 2 moved as one body. The undoped stacks' and crystalline oxides' values were calculated beforehand in our DFT code, with the same PAW files. A threshold shift is the vacuum step of a blank, which is the same stack with a layer of HfO₂, less this stack's. The learned potential is poor for open 4f shells, so it melted Lu in place of Tm, and only the DFT relaxation tells the two apart. There Tm is trivalent, with its 4f electrons held in the core, so their levels are left out of the gap. The blank's layer has as many cations as this one. What HSE06 adds to the blank is taken from a blank with eight. No cell was tested for whether bonds still join the silica to the hafnia.", "check_against_measurements": "At this dose the method failed its check. With La, Al and Y, mean shifts from the blank were 0.37 V off, where predicting no shift gives 0.29, though the three came out in the measured order. From the stack with no layer, which wasn't the check's zero, they were 0.20 V off. The measured values were interpolated or scaled from other doses, and the other elements and quantities are unchecked at this one. No measured shift was compared for Tm.", "limits": "There is no silicon channel, gate metal or fixed charge, and the layer was put at the interface by hand. The potentials have no explicit long-range electrostatics. PET-MAD's energies favour large dipoles more than r²SCAN's do, so it probably exaggerates differences between layers. The slab's free faces can set its gap. The melt's height is fixed by an assumed volume for each oxide, which the added thickness mostly repeats.", "note": "This is one small glass. Its step scatters from glass to glass by 0.6 to 1.2 V, depending on the layer, so only the mean of many is a prediction. A state's shares are as our DFT code divides it among the atoms, and another division would give other shares.", "caution": "Some of these results are doubtful; see the notes after them.", "zero_of_the_shifts": "The blank only adds HfO₂ to HfO₂, which should shift nothing, yet its vacuum step lies 0.41 ± 0.05 V from that of the stack with no layer, for an unknown cause. So the zero of these shifts is unsure by about that much, and those from the blank were mostly more negative than the measured ones. This layer's mean shift is negative from the blank and positive from the stack with no layer, so the calculation doesn't show which way it moves a threshold.", "threshold_shift_of_all_cells_V": {"mean": -0.392, "standard_error": 0.08, "cells": 128, "mean_from_the_stack_with_no_layer": 0.018}, "r2SCAN": {"vacuum_step_hafnia_less_silica_eV": -3.087, "slab_gap_eV": 2.724, "highest_filled_state_shares": {"Si": 0.03, "O": 0.94, "Hf": 0.0, "Tm": 0.03}, "lowest_empty_state_shares": {"Si": 0.0, "O": 0.39, "Hf": 0.61, "Tm": 0.0}, "threshold_shift_V": 1.158, "largest_force_left_eV_per_angstrom": 0.114, "dopants": {"Tm": {"effective_coordination_number": 5.03, "oxygen_bond_angstrom": 2.205, "share_of_its_oxygens_on_Si": 0.49, "share_of_its_oxygens_on_Hf": 0.46}}, "Si_O_Si_bridges": 39, "oxygens_on_one_Si": 18, "O_O_bonds": 0}, "structure_from_the_learned_potentials": {"cell_angstrom": [10.5, 10.5, 30.0], "elements": "Si Si O O Si O O Si O Si Si Si O O O O Si Si O O O O Si O O O O O Si O Si O O O O O Si O Si O Si O O O O O O O O O Si O Si Si Si Si O Si O O O O O Si Si O O O O O O Si O Hf O Hf O O O O O O O O O Hf O Hf Hf O O O O O O Hf Hf O Hf Hf O O O O O O Hf Hf O Hf Hf Hf O O Hf O Hf O O Hf O Hf O O Hf Hf O Hf O O O O O O Hf O O O O Hf O Hf O O O Tm Tm O O Tm Tm O Tm O O O Tm O Tm O O Tm Tm O Tm O O Tm Tm O O O O O", "tags": "011000010001101000101101010110100101011010111000000101110001111011010101222121111121211212211212111121122221112122212222222212112221112211221111111111111111111111111111111111", "positions_angstrom": [[4.136, 7.156, 6.259], [6.608, 8.162, 12.487], [0.871, 8.418, 15.014], [8.192, 3.64, 8.577], [0.783, 10.255, 5.911], [3.46, 0.611, 8.943], [5.888, 6.121, 8.478], [2.702, 4.846, 14.326], [10.328, 5.417, 7.856], [1.398, 2.364, 6.404], [1.23, 7.497, 5.83], [3.672, 2.783, 17.477], [7.122, 8.271, 14.078], [1.045, 3.868, 5.98], [5.314, 2.315, 10.074], [9.166, 0.664, 8.776], [3.33, 0.616, 7.336], [4.938, 7.411, 8.874], [4.499, 4.132, 17.696], [4.761, 0.127, 6.796], [6.608, 4.522, 13.19], [5.108, 4.78, 10.924], [5.347, 4.935, 7.456], [2.127, 9.076, 9.909], [4.253, 4.158, 8.365], [4.208, 2.042, 16.116], [7.31, 9.97, 7.012], [1.471, 6.645, 9.771], [8.982, 6.61, 10.876], [4.71, 5.647, 6.14], [8.528, 3.529, 10.165], [0.608, 2.029, 7.786], [0.932, 1.259, 5.276], [1.034, 0.915, 10.176], [3.703, 7.352, 7.818], [2.956, 3.327, 10.702], [5.804, 9.42, 7.08], [7.896, 2.618, 11.346], [0.14, 5.244, 12.835], [8.168, 1.87, 6.63], [10.441, 1.617, 9.19], [9.794, 10.191, 6.507], [6.051, 9.531, 11.923], [7.897, 7.531, 11.65], [3.921, 4.959, 13.287], [0.265, 6.257, 5.387], [1.03, 7.616, 7.46], [5.348, 8.243, 6.012], [2.071, 10.156, 6.929], [5.714, 8.797, 8.584], [7.937, 3.423, 7.004], [10.044, 2.921, 10.018], [8.584, 0.428, 7.254], [2.463, 0.113, 10.119], [4.374, 3.622, 9.972], [2.516, 7.644, 10.593], [6.418, 3.913, 6.827], [10.377, 4.962, 6.294], [2.784, 7.264, 5.402], [4.122, 7.352, 10.262], [10.281, 6.474, 11.856], [8.486, 5.087, 10.674], [2.134, 3.331, 14.457], [0.256, 6.779, 8.624], [5.344, 5.2, 12.461], [0.302, 0.689, 16.867], [2.973, 2.084, 6.706], [9.454, 7.285, 9.465], [0.846, 8.879, 5.06], [2.476, 7.817, 12.189], [8.918, 4.305, 6.049], [4.16, 1.15, 14.685], [3.51, 0.378, 24.876], [10.129, 7.376, 23.413], [5.996, 2.126, 23.112], [8.699, 5.579, 20.728], [5.993, 5.625, 23.12], [4.726, 7.425, 21.314], [8.036, 10.249, 15.846], [10.246, 5.612, 19.387], [4.656, 3.832, 21.163], [9.506, 0.385, 21.13], [0.744, 9.124, 23.12], [9.952, 3.832, 21.246], [0.742, 5.626, 23.126], [0.685, 7.536, 19.432], [5.615, 0.387, 14.808], [2.216, 2.127, 24.504], [5.566, 0.323, 19.29], [8.758, 3.875, 24.881], [8.719, 2.131, 22.917], [9.684, 8.919, 19.109], [6.711, 1.784, 20.083], [3.472, 2.133, 22.92], [6.94, 9.505, 19.95], [10.129, 3.876, 23.41], [3.207, 2.29, 20.764], [5.931, 0.111, 17.404], [0.624, 3.72, 19.059], [6.24, 9.12, 15.874], [5.994, 9.125, 23.117], [2.888, 0.179, 14.547], [4.507, 8.984, 19.267], [3.47, 9.124, 22.924], [3.507, 3.875, 24.879], [8.716, 5.625, 22.924], [2.215, 5.624, 24.509], [3.279, 8.967, 20.813], [1.475, 7.147, 17.754], [8.655, 8.984, 20.83], [2.215, 9.124, 24.508], [8.552, 2.277, 20.812], [8.758, 0.378, 24.871], [8.756, 7.376, 24.883], [7.464, 9.124, 24.505], [9.963, 7.392, 21.302], [10.132, 0.376, 23.404], [6.317, 3.874, 24.93], [3.467, 5.625, 22.923], [7.466, 2.127, 24.501], [3.507, 7.375, 24.878], [4.882, 0.376, 23.406], [6.319, 0.378, 24.93], [1.067, 3.874, 24.936], [3.581, 5.649, 20.807], [7.464, 5.624, 24.508], [7.409, 4.01, 20.931], [6.091, 3.921, 19.296], [1.069, 0.377, 24.931], [1.066, 7.378, 24.94], [6.316, 7.376, 24.933], [10.323, 1.391, 14.04], [4.203, 0.422, 21.102], [4.172, 1.976, 18.905], [4.878, 3.875, 23.405], [8.718, 9.122, 22.922], [1.479, 1.831, 20.05], [2.236, 7.129, 20.712], [0.744, 2.128, 23.117], [4.879, 7.374, 23.407], [6.457, 5.381, 15.934], [6.072, 7.552, 19.461], [7.491, 7.24, 20.87], [2.066, 2.89, 17.569], [9.022, 6.448, 15.99], [2.184, 2.367, 12.34], [7.579, 6.116, 14.355], [5.633, 6.836, 12.634], [4.852, 5.913, 19.254], [5.312, 1.017, 11.646], [2.79, 8.588, 14.126], [2.312, 4.22, 20.179], [8.923, 2.93, 13.249], [9.603, 2.337, 19.083], [6.246, 7.798, 17.48], [4.309, 2.02, 13.309], [8.3, 4.693, 16.996], [10.485, 4.24, 17.142], [0.62, 6.51, 15.982], [8.545, 2.923, 15.447], [6.987, 3.052, 17.795], [10.061, 10.122, 15.239], [0.252, 0.387, 18.981], [3.186, 0.496, 11.507], [4.742, 6.196, 16.732], [0.398, 3.727, 12.359], [2.915, 5.629, 15.709], [0.517, 2.565, 15.847], [6.983, 1.635, 16.173], [9.329, 5.003, 13.761], [7.416, 5.498, 18.932], [4.518, 8.105, 15.405], [1.655, 9.448, 19.812], [1.366, 5.733, 13.814]]}, "structure_after_r2SCAN": {"cell_angstrom": [10.5, 10.5, 30.0], "elements": "Si Si O O Si O O Si O Si Si Si O O O O Si Si O O O O Si O O O O O Si O Si O O O O O Si O Si O Si O O O O O O O O O Si O Si Si Si Si O Si O O O O O Si Si O O O O O O Si O Hf O Hf O O O O O O O O O Hf O Hf Hf O O O O O O Hf Hf O Hf Hf O O O O O O Hf Hf O Hf Hf Hf O O Hf O Hf O O Hf O Hf O O Hf Hf O Hf O O O O O O Hf O O O O Hf O Hf O O O Tm Tm O O Tm Tm O Tm O O O Tm O Tm O O Tm Tm O Tm O O Tm Tm O O O O O", "tags": "011000010001101000101101010110100101011010111000000101110001111011010101222121111121211212211212111121122221112122212222222212112221112211221111111111111111111111111111111111", "positions_angstrom": [[4.136, 7.156, 6.259], [6.551, 8.216, 12.331], [0.868, 8.63, 14.777], [8.192, 3.64, 8.577], [0.783, 10.255, 5.911], [3.46, 0.611, 8.943], [5.888, 6.121, 8.478], [2.728, 4.994, 14.2], [10.328, 5.417, 7.856], [1.398, 2.364, 6.404], [1.23, 7.497, 5.83], [3.64, 3.036, 17.248], [7.148, 8.454, 13.875], [1.045, 3.868, 5.98], [5.314, 2.313, 9.98], [9.166, 0.664, 8.776], [3.33, 0.616, 7.336], [4.938, 7.411, 8.874], [4.466, 4.375, 17.527], [4.761, 0.127, 6.796], [6.736, 4.521, 13.141], [5.144, 4.736, 10.91], [5.347, 4.935, 7.456], [2.124, 9.059, 9.807], [4.253, 4.158, 8.365], [4.235, 2.32, 15.904], [7.31, 9.97, 7.012], [1.448, 6.617, 9.779], [8.944, 6.696, 10.783], [4.71, 5.647, 6.14], [8.544, 3.561, 10.133], [0.608, 2.029, 7.786], [0.932, 1.259, 5.276], [1.018, 0.896, 10.165], [3.703, 7.352, 7.818], [2.942, 3.312, 10.646], [5.804, 9.42, 7.08], [7.855, 2.665, 11.283], [0.179, 5.448, 12.728], [8.168, 1.87, 6.63], [10.436, 1.613, 9.178], [9.794, 10.191, 6.507], [5.853, 9.516, 11.789], [7.813, 7.644, 11.433], [4.038, 5.039, 13.291], [0.265, 6.257, 5.387], [1.03, 7.616, 7.46], [5.348, 8.243, 6.012], [2.071, 10.156, 6.929], [5.714, 8.797, 8.584], [7.937, 3.423, 7.004], [10.046, 2.911, 10.023], [8.584, 0.428, 7.254], [2.446, 0.089, 10.094], [4.365, 3.613, 9.943], [2.513, 7.65, 10.529], [6.418, 3.913, 6.827], [10.377, 4.962, 6.294], [2.784, 7.264, 5.402], [4.122, 7.329, 10.258], [10.194, 6.697, 11.827], [8.538, 5.127, 10.668], [2.105, 3.502, 14.307], [0.256, 6.779, 8.624], [5.429, 5.17, 12.424], [0.253, 0.908, 16.59], [2.973, 2.084, 6.706], [9.432, 7.336, 9.375], [0.846, 8.879, 5.06], [2.453, 7.881, 12.105], [8.918, 4.305, 6.049], [4.084, 1.398, 14.509], [3.486, 0.707, 24.571], [10.106, 7.704, 23.107], [5.972, 2.455, 22.807], [8.678, 5.897, 20.433], [5.97, 5.954, 22.814], [4.726, 7.75, 21.019], [8.001, 10.562, 15.457], [10.222, 5.936, 19.103], [4.654, 4.163, 20.872], [9.515, 0.71, 20.84], [0.721, 9.453, 22.815], [9.959, 4.154, 20.957], [0.718, 5.955, 22.82], [0.687, 7.857, 19.135], [5.531, 0.604, 14.549], [2.193, 2.455, 24.199], [5.58, 0.633, 18.999], [8.735, 4.203, 24.576], [8.695, 2.46, 22.612], [9.688, 9.253, 18.812], [6.707, 2.098, 19.825], [3.448, 2.462, 22.615], [6.935, 9.818, 19.686], [10.106, 4.204, 23.104], [3.201, 2.599, 20.477], [6.019, 0.4, 17.146], [0.632, 4.053, 18.795], [6.267, 9.378, 15.599], [5.971, 9.454, 22.812], [2.792, 0.456, 14.461], [4.507, 9.315, 18.962], [3.447, 9.452, 22.618], [3.484, 4.204, 24.574], [8.693, 5.954, 22.619], [2.192, 5.953, 24.204], [3.285, 9.296, 20.503], [1.505, 7.432, 17.498], [8.66, 9.311, 20.52], [2.192, 9.453, 24.202], [8.557, 2.595, 20.504], [8.735, 0.707, 24.566], [8.733, 7.704, 24.577], [7.441, 9.453, 24.2], [9.962, 7.723, 21.012], [10.109, 0.705, 23.099], [6.293, 4.203, 24.625], [3.443, 5.954, 22.617], [7.443, 2.455, 24.196], [3.483, 7.704, 24.572], [4.859, 0.705, 23.101], [6.296, 0.706, 24.625], [1.043, 4.203, 24.631], [3.579, 5.979, 20.482], [7.441, 5.953, 24.202], [7.423, 4.311, 20.678], [6.09, 4.205, 19.028], [1.046, 0.705, 24.625], [1.043, 7.706, 24.635], [6.293, 7.705, 24.628], [10.4, 1.637, 13.761], [4.222, 0.73, 20.852], [4.118, 2.181, 18.638], [4.855, 4.204, 23.1], [8.695, 9.45, 22.617], [1.455, 2.153, 19.845], [2.237, 7.453, 20.415], [0.721, 2.456, 22.812], [4.856, 7.702, 23.101], [6.485, 5.614, 15.771], [6.074, 7.883, 19.172], [7.502, 7.565, 20.572], [2.032, 3.096, 17.342], [8.998, 6.754, 15.847], [2.026, 2.396, 12.26], [7.623, 6.309, 14.183], [5.749, 6.802, 12.603], [4.81, 6.285, 18.924], [5.245, 1.064, 11.574], [2.796, 8.851, 13.921], [2.33, 4.538, 19.871], [8.9, 3.18, 13.093], [9.599, 2.684, 18.771], [6.283, 8.099, 17.219], [4.199, 2.221, 13.12], [8.342, 4.96, 16.819], [10.551, 4.593, 16.883], [0.609, 6.7, 15.749], [8.63, 3.133, 15.322], [6.961, 3.318, 17.549], [10.058, 10.338, 14.932], [0.267, 0.704, 18.69], [3.114, 0.445, 11.52], [4.742, 6.452, 16.495], [0.374, 3.956, 12.192], [2.893, 5.772, 15.597], [0.458, 2.812, 15.628], [6.938, 1.933, 15.874], [9.455, 5.203, 13.775], [7.394, 5.783, 18.692], [4.548, 8.335, 15.158], [1.671, 9.768, 19.504], [1.454, 5.919, 13.635]]}, "notes_on_the_results": {"known_limit": "Where our DFT code holds a lanthanide's 4f shell in the core, it uses pslibrary's PAW files with an added f projector. That projector was set by agreement with VASP, so a repeat in VASP isn't wholly independent. "}, "run_times": ["melt and quench of 2 cells with the learned potential PET-MAD, 64 runs (174 atoms): 3,238 to 5,021 s each on 4 vCPUs (AMD EPYC).", "r²SCAN relaxation in our DFT code, 128 runs (174 atoms): 156 to 1,093 s each on 16 vCPUs (AMD EPYC, Intel Xeon).", "HSE06 single point in our DFT code, 4 runs (174 atoms): 609 to 1,750 s each on 16 vCPUs (AMD EPYC, Intel Xeon)."]}